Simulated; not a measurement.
{"formula": "In2GeSe", "space_group": "I-42d", "property": "point defect", "of": {"defect": "interstitial Ge"}, "method": {"name": "r²SCAN+rVV10 supercell at one k-point, searched from several starting structures in PBEsol, corrected for its size, and set against HSE06's band edges", "program": "VASP 6.6.1, with our DFT code for the band edges and the permittivity, and pydefect 0.10.1 for the correction", "known_error": "This sort of defect wasn't checked systematically, but donors' levels deeper than 0.1 eV were 0.4 eV from measured ones on average, and anion vacancies' 0.6 eV; formation energies were 0.5 eV off for Schottky and Frenkel pairs, nearly all in halides, and a like calculation of neutral oxygen vacancies was 0.8 eV off."}, "caution": "Some of these results are doubtful; see the notes after them.", "structure": {"cell": {"a": 6.122, "c": 12.458}, "sites": [["In", "8d", 0.2283, 0.25, 0.125], ["Ge", "4a", 0, 0, 0], ["Se", "4b", 0, 0, 0.5]], "relaxed_in": "r²SCAN+rVV10", "starting_structure": "a calculated one from the Alexandria database"}, "values": {"host_band_gap_eV": 0.49, "stable_charges": [2, 1, 0], "further_charges_may_be_stable": true, "transition_levels": [{"charges": "+2/+1", "above_valence_band_eV": 0.48, "below_conduction_band_eV": 0.01, "kind": "shallow donor"}, {"charges": "+1/0", "above_valence_band_eV": 0.48, "below_conduction_band_eV": 0.0, "kind": "shallow donor"}], "formation_energy_with_fermi_level_at_valence_band_top_eV": {"+4": 2.02, "+2": 1.04, "+1": 1.51, "0": 2.0}, "formation_energy_with_fermi_level_in_mid_gap_eV": 1.53, "growth_for_these_energies": {"favours_the_defect": "most", "chemical_potentials_from_elements_at_0_K_eV": {"Ge": 0.0}, "in_equilibrium_with": ["the phases into which the crystal would decompose, in its place", "elemental Ge"]}}, "ground_state": {"method": "r²SCAN+rVV10", "program": "our DFT code", "energy_above_hull_meV_per_atom": 15, "magnetic_order": "none"}, "notes_on_the_results": {"notes": ["Charges from +4 to 0 were calculated, in a supercell of 48 atoms whose images lie 11.5 Å apart. There, at one mean-value k-point, away from Γ, VASP relaxed 29 defect structures with PBEsol, and then, with r²SCAN+rVV10, the best at each charge that the defect held. A relaxation stops, often at its first step in the second functional, once it is predicted to gain under 4 meV more in the first or 8 meV in the second, and that gain is counted. One that runs out of steps may have up to 50 meV left. The size correction (after Kumagai and Oba) uses a static permittivity of 15.5 to 17.1 by axis, from our DFT code's perturbation theory with r²SCAN. That functional gives this crystal a direct gap of only 0.24 eV, so the permittivity is a rough one, from a coarse k-mesh that avoids the points of high symmetry.", "Aligned by the mean electrostatic potential, HSE06's valence-band top lies 0.12 eV below r²SCAN+rVV10's, and its conduction-band bottom 0.15 eV above r²SCAN+rVV10's, whose gap is 0.21 eV with the supercell's settings. Unless it is said below, a deep level stays put while those edges move, so its depth changes by that edge's shift.", "The level (+2/+1) is shallow: no deeper state of its electron was found by a search that began in PBEsol, and a hydrogen-like model with a calculated band mass of 0.053 free-electron masses binds it by roughly 0.011 eV. The level (+1/0) is shallow: no deeper state of its electron was found by a search that began in PBEsol, and a hydrogen-like model with a calculated band mass of 0.053 free-electron masses binds it by under 0.01 eV.", "At a charge of +2, it has 2 Ge at 2.64 Å, 2 Se at 2.74 Å and 3 In at 3.03 to 3.20 Å.", "At a charge of 0 it or the atoms near it can rearrange, but the best such structure that was found misses being stable by 0.35 eV where it comes nearest: it has 1 Se at 2.53 Å, 2 In at 2.67 to 3.06 Å and 2 Ge at 2.73 Å, and one Se atom has moved 1.0 Å off its site.", "These energies put the crystal 15 meV per atom above its competing phases of other formulas, which is within the functional's error, so it is taken as level with them, which narrows the chemical potentials' range or fixes them.", "No run was made at a negative charge, since the search stops where PBEsol shows no level of the defect's own for more electrons, so such a state isn't ruled out.", "At a charge of +4, where it isn't stable, the last carriers may be the band's own, which only so small a cell holds near the defect. The size correction reaches 1.8 eV, so the energy at a charge of +4 is less sure. Only its likeliest places were calculated, so a lower one may have been missed. With so narrow a gap in r²SCAN the bands are far from parabolic, so the band mass is rough, and so is a shallow level's depth. Only the nearest neighbours are listed, so longer bonds may be left out.", "The remaining notes are on the crystal's structure and ground state.", "In r²SCAN+rVV10, a gap as narrow as this crystal's is often half the real one, or less."]}, "run_times": {"this_property": ["Our DFT code, r²SCAN single point, 2 runs (8 atoms): 6 s (36 k-points) and 12 s (200 k-points) on 4 vCPUs (AMD EPYC).", "Our DFT code, r²SCAN single point with band energies, 4 runs (8 atoms): from 7 s (75 k-points, bands at 4 k-points) to 19 s (5×5×5 k-mesh, bands at 70 k-points) on 4 vCPUs, summing to 47 s.", "Our DFT code, HSE06 single point with band energies, 2 runs (8 atoms, 75 k-points): 56 s (bands at 1 k-point) and 68 s (bands at 3 k-points) on 16 vCPUs (AMD EPYC).", "Our DFT code, r²SCAN DFPT permittivity and Born charges with their ground state (8 atoms, 32 k-points): 7.5 min on 4 vCPUs (Intel Xeon 6975P-C).", "Our DFT code, r²SCAN DFPT Γ-point phonons with their ground state (8 atoms, 32 k-points): 12 min on 4 vCPUs (Intel Xeon 6975P-C).", "pydefect, finite-size charge corrections, 23 runs: 2 to 4 s each on 4 vCPUs (AMD EPYC), summing to 59 s.", "Its runs, timed or not, include those on the perfect crystal, and any on an element, but not those behind its hull of competing phases."]}}